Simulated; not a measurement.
{"material": "amorphous Si₆₁Mg₃₉ oxide", "nominal_atomic_percent": {"Mg": 14.94, "O": 61.69, "Si": 23.37}, "how_its_cells_were_made": "The learned potential PET-MAD-S 1.6 cooled 6 melts of about 100 atoms (starting temperature 3700 to 4300 K) at 81 to 95 K/ps, with its pressure corrected to DFT's, to 45% of their starting temperature, and then to 300 K in a few ps. VASP, in r²SCAN+rVV10 without spin, then relaxed each glass's atoms and volume at 0 K. Springs kept the hot anions from pairing. So fast a quench leaves more disorder than a real glass has, and the composition may really crystallise or unmix.", "cell": "Number 5 of 6. One cell's values scatter about the glass's.", "atoms_in_the_cell": {"Mg": 15, "O": 61, "Si": 23}, "structure": {"method": "A learned potential's quench, last relaxed in r²SCAN+rVV10 by our DFT code.", "cubic_cell_side_angstrom": 10.636, "positions_angstrom": {"Mg": [[9.48, 1.59, 3.77], [8.18, 1.0, 9.94], [3.76, 4.55, 2.29], [4.51, 4.02, 5.52], [2.52, 7.87, 1.89], [8.31, 6.07, 2.65], [7.66, 9.62, 7.62], [4.26, 9.19, 9.55], [8.47, 7.31, 5.54], [0.1, 3.48, 9.06], [9.77, 4.23, 6.24], [3.57, 7.87, 4.75], [4.3, 0.44, 6.48], [0.31, 4.11, 1.9], [5.63, 6.71, 7.28]], "O": [[0.37, 8.74, 2.18], [9.46, 10.61, 0.74], [5.4, 7.19, 5.38], [9.15, 3.39, 7.91], [0.23, 8.61, 10.35], [10.25, 5.74, 2.82], [4.2, 8.0, 2.87], [2.77, 6.23, 6.65], [2.89, 10.27, 2.63], [6.53, 7.11, 2.85], [6.59, 2.6, 7.93], [1.58, 7.81, 8.3], [9.27, 6.09, 6.86], [4.48, 2.95, 9.14], [1.94, 7.15, 3.74], [7.75, 4.86, 1.12], [8.58, 8.23, 1.08], [2.43, 1.58, 4.1], [8.15, 9.18, 5.63], [0.59, 5.53, 5.25], [6.64, 7.06, 10.56], [6.0, 9.15, 1.21], [7.36, 2.18, 0.61], [10.23, 2.28, 2.07], [0.1, 2.85, 4.8], [1.93, 3.89, 3.03], [6.43, 4.75, 9.46], [0.92, 10.33, 8.38], [7.42, 3.11, 3.18], [2.75, 5.6, 9.22], [10.09, 7.77, 4.37], [7.33, 7.51, 7.7], [2.69, 6.03, 1.21], [0.63, 4.68, 0.0], [0.89, 4.39, 7.5], [7.58, 5.81, 4.56], [2.91, 3.66, 0.41], [2.45, 1.25, 6.65], [5.18, 4.75, 7.22], [3.0, 9.22, 0.37], [4.89, 5.14, 3.94], [5.36, 3.76, 1.58], [3.57, 9.84, 5.11], [3.77, 1.15, 0.48], [3.65, 10.56, 8.4], [8.02, 2.91, 5.77], [9.64, 8.36, 8.15], [9.43, 10.33, 3.41], [1.1, 9.88, 4.53], [6.17, 9.54, 3.79], [5.41, 2.41, 5.08], [1.27, 0.63, 0.87], [4.24, 7.6, 8.37], [2.08, 1.95, 9.21], [7.52, 0.91, 4.46], [2.56, 3.86, 5.5], [6.1, 10.36, 6.41], [8.77, 6.07, 9.52], [8.38, 0.84, 7.86], [7.3, 9.62, 9.67], [10.01, 2.0, 10.08]], "Si": [[2.51, 10.62, 4.19], [2.85, 6.83, 8.2], [6.03, 6.24, 4.22], [6.97, 10.11, 5.07], [0.45, 8.85, 8.76], [10.51, 9.26, 3.71], [8.09, 2.34, 7.38], [8.79, 6.92, 8.12], [0.5, 6.5, 3.95], [5.65, 3.78, 8.44], [3.36, 2.4, 10.14], [9.98, 9.09, 0.95], [2.23, 0.69, 8.11], [7.41, 5.64, 10.33], [2.18, 5.1, 0.02], [1.66, 2.98, 4.34], [6.86, 3.32, 1.58], [10.45, 1.32, 0.8], [5.67, 8.52, 2.67], [1.72, 5.0, 6.33], [6.92, 2.41, 4.6], [7.18, 8.57, 0.24], [2.75, 0.02, 1.07]]}}, "density": {"method": "The volume that VASP's r²SCAN+rVV10 gave after the learned potential's quench.", "known_error": "It was 4% from the measured density (root mean square) in 45 oxide glasses and dense films.", "g_per_cm3": 2.74}, "thermal_conductivity": {"method": "Calculated by the harmonic theory of Allen and Feldman, in r²SCAN+rVV10 without spin, by our plane-wave PAW DFT code. That relaxed the cell's atoms again at its volume, to 0.003 eV/Å, and found its force constants by perturbation theory, at 500 eV and Γ. They were interpolated to 4×4×4 wavevectors, with the long-ranged forces of the Born charges. A mode's diffusivity sums its couplings to the others by the heat flux, and we gave that sum's delta function a Gaussian's standard deviation of 1.4 meV, which is four spacings of the lower half of the modes. The modes have Bose–Einstein statistics, and the structure is frozen at every temperature. Anharmonicity, the long free paths of sound waves, any electrons' heat and a film's interfaces are left out.", "known_error": "It usually reads low, and it failed its check on films. For about 55 bulk oxide glasses at room temperature, it gave a median 0.8 of the measured value, and 0.65 to 1.1 for eight in ten. About a quarter of those were measured as diffusivities, which we multiplied by our own heat capacities. For 19 oxide and nitride films the median was 0.8 too, but that range was 0.5 to 1.6, and it predicted the changes between one laboratory's films no better than assuming none. In–Zn and In–Ga–Zn oxides read 0.45 to 0.75, and no oxide of Hf or Zr could be checked. Other temperatures are nearly unchecked, and the cold values can be much lower still, as Si₃N₄'s was at 100 K.", "at_300_k_w_per_m_k": 1.1, "along_x_y_and_z_at_300_k_w_per_m_k": [0.978, 1.14, 1.19], "by_temperature_w_per_m_k": {"100 K": 0.518, "150 K": 0.751, "200 K": 0.91, "250 K": 1.02, "300 K": 1.1, "400 K": 1.2, "500 K": 1.26, "600 K": 1.3}}, "dielectric_response": {"method": "Perturbation theory in r²SCAN+rVV10 by our DFT code, on a shifted 2×2×2 mesh, with the ions' part from the harmonic modes at Γ. One soft mode can dominate that part in a cell.", "known_error": "These weren't themselves checked against measurements. In 356 oxide cells both constants were a median 2% above those of a method in VASP, whose static constant erred by about 25% against measured oxides. That one was 1.6 to 1.8 times too high for five of nine films with much La or Zr, and only 0.4 to 0.6 of the four highest measured constants, those of Nb₂O₅, SrTa₂O₆, LaLuO₃ and a bismuth borate.", "electronic_dielectric_constant": 2.53, "static_dielectric_constant": 7.16, "mean_born_charges_e": {"Mg": 2.06, "O": -1.69, "Si": 3.14}}, "run_times": ["r²SCAN+rVV10 relaxation, perturbation theory with a field and Allen–Feldman sums in our DFT code (99 atoms): 420 s on 16 vCPUs (AMD EPYC)."]}